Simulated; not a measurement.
{"formula": "CaRh3B2", "space_group": "P6/mmm", "property": "phonon spectrum", "method": {"name": "harmonic phonons by finite displacements in r²SCAN", "program": "The DFT code for the forces and phonopy 4.13 for the interpolation, with our own scripts for the force constants and sums", "known_error": "In our tests on crystals that r²SCAN makes metals without moments, the entropy at 298 K was typically 2% from the measured one and at worst 13% too low (13 crystals), the highest optical frequency at Γ, without any longitudinal shift, typically 4% and at worst 14% (14), and the zone's boundary wasn't tested."}, "notes": ["The force constants are from frozen waves at 6 distinct wavevectors, on a superlattice that is at least 11 Å across.", "The electrons are smeared by 0.15 eV, which weakens any anomaly that comes from the Fermi surface.", "The sums over the modes are given whether or not the crystal survives to each temperature, and leave out anharmonicity, thermal expansion and the electrons' part.", "The k-points can move a metal's low modes far: in our tests a denser mesh raised one by half in one metal, and made a large imaginary one real in another.", "An instability that the Fermi surface causes between the calculated wavevectors could be missed, as could a weak one to a uniform strain.", "The Debye temperature is that of a Debye spectrum with the same mean frequency, and can lie far from the usual one, which rests on the sound waves.", "The dispersion's lines are in the reciprocal axes of the conventional cell, and run from Γ up to the wave that doubles the primitive cell. A point with * is interpolated, which is least sure for the lowest branches, and can make a real mode imaginary."], "values": {"has_imaginary_modes": false, "highest_frequency_cm-1": 684, "optical_frequencies_at_gamma_cm-1": [114, 114, 114, 145, 146, 146, 194, 194, 308, 361, 361, 444, 590, 595, 595], "frequencies_at_zone_boundary_cm-1": {"M": [74, 95, 96, 108, 112, 143, 152, 171, 181, 182, 219, 268, 367, 489, 492, 527, 537, 578], "L": [103, 113, 133, 176, 179, 180, 192, 208, 221, 225, 252, 304, 396, 417, 424, 436, 564, 619], "A": [122, 122, 126, 126, 149, 178, 178, 230, 230, 231, 252, 311, 380, 380, 454, 454, 511, 684]}, "dispersion_cm-1": {"(ζ, 0, 0)": {"ζ = 0": [0, 0, 0, 114, 114, 114, 145, 146, 146, 194, 194, 308, 361, 361, 444, 590, 595, 595], "ζ = 1/8*": [29, 31, 56, 113, 113, 114, 145, 147, 153, 194, 198, 304, 362, 374, 449, 585, 591, 593], "ζ = 1/4*": [54, 58, 103, 111, 111, 114, 144, 153, 167, 193, 205, 292, 363, 409, 461, 569, 577, 587], "ζ = 3/8*": [69, 80, 106, 109, 113, 138, 143, 163, 179, 188, 213, 277, 365, 457, 478, 549, 552, 581], "ζ = 1/2": [74, 95, 96, 108, 112, 143, 152, 171, 181, 182, 219, 268, 367, 489, 492, 527, 537, 578]}, "(ζ, ζ, 0)": {"ζ = 0": [0, 0, 0, 114, 114, 114, 145, 146, 146, 194, 194, 308, 361, 361, 444, 590, 595, 595], "ζ = 1/6*": [65, 68, 106, 109, 111, 121, 144, 152, 174, 192, 208, 288, 368, 419, 466, 563, 570, 586], "ζ = 1/4*": [88, 98, 104, 108, 111, 142, 148, 156, 183, 184, 223, 267, 383, 466, 489, 536, 537, 580], "ζ = 1/3*": [98, 103, 103, 114, 114, 142, 152, 158, 181, 181, 246, 246, 395, 500, 500, 513, 513, 579], "ζ = 1/2": [74, 95, 96, 108, 112, 143, 152, 171, 181, 182, 219, 268, 367, 489, 492, 527, 537, 578]}, "(0, 0, ζ)": {"ζ = 0": [0, 0, 0, 114, 114, 114, 145, 146, 146, 194, 194, 308, 361, 361, 444, 590, 595, 595], "ζ = 1/8*": [47, 47, 102, 114, 130, 130, 154, 154, 180, 200, 200, 300, 372, 372, 502, 566, 566, 577], "ζ = 1/4": [82, 82, 122, 151, 151, 160, 160, 174, 216, 216, 244, 280, 405, 405, 493, 493, 547, 604], "ζ = 3/8*": [107, 107, 138, 138, 140, 177, 177, 217, 226, 226, 260, 294, 414, 414, 440, 440, 521, 667], "ζ = 1/2": [122, 122, 126, 126, 149, 178, 178, 230, 230, 231, 252, 311, 380, 380, 454, 454, 511, 684]}}, "density_of_states": {"bin_width_cm-1": 40, "percent_of_modes": [0, 2, 13, 16, 17, 10, 6, 2, 0, 6, 9, 3, 3, 4, 7, 2, 1, 0]}, "mean_frequency_cm-1": 276, "mean_frequency_by_element_cm-1": {"Ca": 173, "Rh": 176, "B": 476}, "debye_temperature_of_the_mean_frequency_K": 529, "widest_gap_cm-1": 50, "branch_groups": [{"branches": 12, "range_cm-1": [0, 311], "kinetic_energy_percent": {"Rh": 73, "Ca": 25}}, {"branches": 6, "range_cm-1": [361, 684], "kinetic_energy_percent": {"B": 96}}], "zero_point_energy_meV_per_atom": 51.2, "vibrational_free_energy_meV_per_atom": {"50 K": 51, "100 K": 49, "200 K": 37, "298 K": 16, "600 K": -87, "1000 K": -282}, "vibrational_entropy_J_per_K_mol_atoms": {"50 K": 1.4, "100 K": 6.5, "200 K": 16.5, "298 K": 24.3, "600 K": 40.2, "1000 K": 52.5}, "isochoric_heat_capacity_J_per_K_mol_atoms": {"50 K": 4.0, "100 K": 10.9, "200 K": 17.9, "298 K": 21.0, "600 K": 23.8, "1000 K": 24.5}, "isochoric_specific_heat_at_298_K_J_per_g_K": 0.34, "mean_on_site_force_constant_N_per_m": {"Ca": 79, "Rh": 217, "B": 151}, "rms_displacement_along_one_axis_at_298_K_Å": {"Ca": 0.093, "Rh": 0.06, "B": 0.073}, "rms_displacement_along_one_axis_at_0_K_Å": {"Ca": 0.052, "Rh": 0.033, "B": 0.06}, "rms_displacement_by_axis_at_298_K_Å": {"Ca": {"c": 0.071, "perpendicular to c": 0.102}, "Rh": {"c": 0.062, "perpendicular to c": 0.06}, "B": {"c": 0.066, "perpendicular to c": 0.077}}}, "structure": {"cell": {"a": 5.56, "c": 2.914}, "sites": [["Ca", "1a", 0, 0, 0], ["Rh", "3g", 0.5, 0, 0.5], ["B", "2c", "1/3", "2/3", 0]], "relaxed_in": "r²SCAN", "starting_structure": "a measured one from the Crystallography Open Database"}, "ground_state": {"method": "r²SCAN", "program": "dft", "energy_above_hull_meV_per_atom": 0, "magnetic_order": "none"}, "notes_on_the_results": {"notes": ["The zone's boundary is listed only where a wave doubles the cell. The softest mode there has 94% of its kinetic energy on Rh, and moves the atoms mostly perpendicular to c. Rh moves furthest."]}, "run_times": {"this_property": ["r²SCAN single point (6 atoms, 2,000 k-points): 28 s on 4 vCPUs (Intel Xeon).", "r²SCAN single point, 20 runs: from 21 s (6 atoms, 2,000 k-points) to 2.2 min (12 atoms, 1,000 k-points) on 16 vCPUs (Intel Xeon), summing to 21 min.", "phonopy, phonon spectrum and thermal properties from given force constants (6 atoms): 2 s on 4 vCPUs (AMD EPYC).", "phonopy, phonon density of states from given force constants (6 atoms): 1 s on 4 vCPUs (AMD EPYC).", "phonopy, phonon dispersion from given force constants (6 atoms): 1 s on 4 vCPUs (AMD EPYC).", "Together these used 5.7 vCPU-hours."]}}